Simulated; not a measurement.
{"material": "amorphous SiO₂/largely crystalline HfO₂ with an oxide layer of 75% Ge and 25% Sc", "family": "dipole layers between amorphous silica and largely crystalline hafnia", "design": {"dopant": "Ge", "codopant": "Sc", "share": 25}, "added_cations_1e14_per_cm2": {"Ge": 5.44, "Sc": 1.81}, "method": "Learned potentials made this structure. NEP89 quenched the two films, and PET-MAD relaxed them, and then, with every mass set to 25 u, melted the middle of the stack at 5000 K, held it at 3200 K for 4.5 ps, cooled it to 1400 K in 9 ps and then to 100 K, and relaxed it. r²SCAN at 500 eV (PAW, Γ point, dipole correction) then relaxed it for up to 12 steps, towards 0.12 eV/Å. Atoms tagged 0 stayed where the potentials put them, and those tagged 2 moved as one body. The undoped stacks' and crystalline oxides' values were calculated beforehand in the DFT code, with the same PAW files. A threshold shift is the vacuum step of a blank, which is the same stack with a layer of HfO₂, less this stack's.", "check_against_measurements": "This method missed its check: for six elements, differences between mean shifts were 0.32 V off, where 0.25 was allowed and predicting no change gives 0.44. That supports a large change's direction, and not its size. The other quantities are unchecked. No measured shift was compared for Ge. Measured with Sc alone, in other stacks: −0.05 V for a whole film of its oxide, with fixed charge taken out (Adachi et al., ECS Transactions 11(4), 157, 2007).", "limits": "There is no silicon channel, gate metal or fixed charge, and the layer was put at the interface by hand. The potentials have no explicit long-range electrostatics. PET-MAD's energies favour large dipoles more than r²SCAN's do, so it probably exaggerates differences between layers. The slab's free faces can set its gap. The melt's height is fixed by an assumed volume for each oxide, which the added thickness mostly repeats.", "note": "This is one small glass. Its step scatters from glass to glass by 0.6 to 1.2 V, depending on the layer, so only the mean of many is a prediction. A state's shares are as the DFT code divides it among the atoms, and another division would give other shares.", "zero_of_the_shifts": "The blank only adds HfO₂ to HfO₂, which should shift nothing, yet its vacuum step lies 0.26 ± 0.05 V from that of the stack with no layer, for an unknown cause. So the zero of these shifts is unsure by about that much, and those from the blank were mostly more negative than the measured ones. This layer's mean shift is negative from the blank and positive from the stack with no layer, so the calculation doesn't show which way it moves a threshold.", "threshold_shift_of_all_cells_V": {"mean": -0.176, "standard_error": 0.079, "cells": 125, "mean_from_the_stack_with_no_layer": 0.093}, "r2SCAN": {"vacuum_step_hafnia_less_silica_eV": -1.245, "slab_gap_eV": 3.911, "highest_filled_state_shares": {"Si": 0.0, "O": 0.95, "Hf": 0.03, "Ge": 0.02, "Sc": 0.0}, "lowest_empty_state_shares": {"Si": 0.0, "O": 0.52, "Hf": 0.21, "Ge": 0.26, "Sc": 0.0}, "threshold_shift_V": -0.776, "largest_force_left_eV_per_angstrom": 0.103, "dopants": {"Ge": {"effective_coordination_number": 4.21, "oxygen_bond_angstrom": 1.785, "share_of_its_oxygens_on_Si": 0.15, "share_of_its_oxygens_on_Hf": 0.85}, "Sc": {"effective_coordination_number": 4.64, "oxygen_bond_angstrom": 2.038, "share_of_its_oxygens_on_Si": 0.5, "share_of_its_oxygens_on_Hf": 0.38}}, "Si_O_Si_bridges": 44, "oxygens_on_one_Si": 8, "O_O_bonds": 0}, "structure_from_the_learned_potentials": {"cell_angstrom": [10.5, 10.5, 29.0], "elements": "Si O O Si O O Si O O O O O O O O O O O Si Si O Si O O O O Si Si O O Si O O Si Si O Si O Si Si O O O O Si Si O O O O O O O Si Si O O O Si Si Si O O Si O O O Si O O O Si O Hf Hf O Hf O O O Hf O O Hf O O O O O O Hf Hf Hf O O O O Hf O Hf Hf O O Hf Hf O O Hf O Hf Hf O Hf O Hf O Hf O O O O O Hf O O Hf O O O Hf O O O O O O O O O O O Hf O Hf Ge O O O O O Ge Sc Ge O O O Sc O O O O Ge Ge Ge O O O", "tags": "11011001011100100110111101100100010001010000011110010010001101101000101011122212211221222112121122221112122112222112111122112212112121122122111211111111111111111111111", "positions_angstrom": [[4.518, 10.369, 11.417], [3.329, 6.533, 9.91], [6.627, 9.704, 5.439], [8.59, 1.971, 13.45], [5.885, 3.665, 15.497], [6.718, 4.893, 7.633], [4.509, 2.993, 8.346], [5.875, 2.957, 9.21], [7.6, 8.615, 7.73], [1.38, 1.444, 13.542], [6.442, 6.843, 12.718], [7.949, 10.129, 9.987], [5.556, 5.339, 5.295], [1.045, 4.351, 5.956], [4.275, 9.852, 9.905], [8.348, 3.036, 8.296], [1.243, 9.675, 5.57], [7.641, 4.613, 10.25], [1.969, 6.204, 10.779], [0.204, 8.68, 6.346], [5.396, 9.267, 12.185], [4.837, 2.43, 12.598], [3.017, 0.16, 11.994], [9.068, 7.729, 9.552], [4.457, 6.346, 7.415], [7.926, 3.082, 12.421], [6.601, 8.173, 11.878], [7.862, 9.688, 6.516], [9.864, 2.401, 6.259], [1.348, 4.742, 10.343], [4.021, 10.445, 8.455], [7.293, 3.114, 5.848], [2.915, 6.08, 5.322], [0.812, 3.278, 9.926], [3.371, 5.82, 8.478], [4.822, 3.277, 6.766], [7.117, 3.914, 8.876], [9.057, 0.779, 12.433], [1.555, 5.878, 6.212], [8.725, 4.012, 11.3], [3.652, 4.265, 8.895], [3.831, 10.454, 5.335], [1.917, 5.953, 7.793], [3.85, 1.557, 8.545], [6.113, 4.17, 6.294], [2.165, 1.525, 12.131], [6.557, 7.925, 10.237], [1.016, 7.418, 10.274], [5.24, 1.356, 11.447], [1.891, 1.73, 6.188], [5.171, 9.845, 7.474], [1.497, 2.019, 10.741], [8.015, 0.734, 7.004], [0.844, 2.901, 6.692], [8.873, 10.038, 11.367], [9.223, 9.119, 5.838], [2.683, 10.059, 7.62], [0.941, 3.118, 8.306], [0.015, 8.455, 9.558], [7.712, 8.608, 9.337], [2.395, 0.167, 6.133], [2.379, 6.051, 12.32], [9.704, 7.256, 16.221], [8.362, 2.306, 6.825], [10.339, 9.673, 10.688], [4.749, 7.971, 5.416], [0.517, 7.113, 5.954], [4.431, 6.442, 5.801], [9.527, 5.079, 12.231], [0.293, 8.938, 7.953], [9.79, 3.148, 10.468], [5.069, 9.499, 5.875], [0.023, 0.621, 16.342], [9.229, 0.579, 18.094], [1.409, 9.054, 19.639], [3.698, 9.165, 21.885], [4.816, 7.416, 22.174], [6.181, 0.413, 23.646], [10.413, 7.416, 19.978], [3.697, 5.67, 21.886], [4.814, 0.415, 22.171], [7.598, 1.519, 14.646], [2.269, 0.343, 19.658], [7.479, 9.159, 23.275], [3.698, 2.167, 21.884], [0.282, 9.192, 17.962], [8.949, 5.662, 21.886], [6.225, 2.159, 21.688], [8.623, 0.409, 23.697], [2.78, 2.28, 18.222], [4.364, 4.775, 16.434], [2.231, 9.163, 23.279], [1.439, 5.616, 19.64], [3.374, 3.917, 23.698], [7.547, 7.559, 19.415], [5.099, 3.977, 20.14], [8.623, 3.908, 23.696], [4.813, 3.918, 22.172], [8.628, 7.411, 23.703], [7.476, 2.158, 23.272], [6.413, 2.219, 19.467], [2.817, 9.176, 17.798], [7.596, 3.87, 19.943], [2.228, 2.165, 23.274], [1.081, 6.682, 15.946], [0.932, 3.916, 23.648], [8.95, 9.159, 21.885], [9.341, 7.305, 18.108], [5.565, 6.001, 17.684], [10.067, 7.411, 22.177], [10.063, 3.91, 22.172], [0.979, 9.154, 21.694], [7.478, 5.66, 23.275], [3.101, 6.629, 16.521], [3.946, 0.455, 17.983], [3.38, 7.418, 23.705], [1.212, 2.1, 19.609], [0.624, 6.026, 17.873], [7.424, 0.315, 19.476], [4.848, 0.953, 19.722], [6.227, 9.157, 21.69], [6.186, 7.411, 23.648], [4.035, 7.376, 18.236], [10.412, 2.603, 18.056], [6.182, 3.914, 23.646], [2.228, 5.666, 23.278], [2.505, 7.371, 19.653], [0.975, 2.159, 21.69], [8.018, 2.301, 18.067], [1.358, 2.102, 15.362], [6.226, 5.661, 21.69], [2.508, 0.649, 16.21], [0.976, 5.659, 21.692], [10.318, 4.06, 20.017], [5.121, 3.18, 17.919], [3.374, 0.417, 23.696], [8.948, 2.158, 21.882], [5.464, 0.873, 16.65], [0.937, 7.41, 23.653], [0.932, 0.415, 23.647], [10.193, 0.542, 19.869], [6.541, 5.73, 19.525], [5.019, 7.02, 20.01], [10.064, 0.41, 22.172], [3.738, 3.589, 19.037], [8.063, 8.891, 12.206], [3.198, 5.123, 18.345], [4.539, 5.633, 14.618], [2.336, 3.772, 20.195], [8.169, 5.147, 14.698], [9.017, 3.758, 18.756], [3.235, 4.733, 13.446], [1.329, 9.787, 16.533], [8.264, 9.251, 17.744], [5.267, 3.974, 12.648], [3.209, 2.781, 12.43], [6.382, 5.235, 13.818], [5.294, 9.115, 18.302], [1.414, 8.565, 15.347], [0.693, 5.248, 14.571], [2.747, 3.594, 15.4], [6.924, 9.186, 18.967], [5.993, 1.918, 15.361], [9.636, 4.729, 13.973], [4.952, 1.595, 13.981], [8.472, 5.406, 18.255], [9.828, 2.87, 14.188]]}, "structure_after_r2SCAN": {"cell_angstrom": [10.5, 10.5, 29.0], "elements": "Si O O Si O O Si O O O O O O O O O O O Si Si O Si O O O O Si Si O O Si O O Si Si O Si O Si Si O O O O Si Si O O O O O O O Si Si O O O Si Si Si O O Si O O O Si O O O Si O Hf Hf O Hf O O O Hf O O Hf O O O O O O Hf Hf Hf O O O O Hf O Hf Hf O O Hf Hf O O Hf O Hf Hf O Hf O Hf O Hf O O O O O Hf O O Hf O O O Hf O O O O O O O O O O O Hf O Hf Ge O O O O O Ge Sc Ge O O O Sc O O O O Ge Ge Ge O O O", "tags": "11011001011100100110111101100100010001010000011110010010001101101000101011122212211221222112121122221112122112222112111122112212112121122122111211111111111111111111111", "positions_angstrom": [[4.462, 10.333, 11.388], [3.329, 6.523, 9.925], [6.627, 9.704, 5.439], [8.688, 2.081, 13.325], [6.043, 3.9, 14.983], [6.718, 4.893, 7.633], [4.509, 2.993, 8.346], [5.873, 2.97, 9.217], [7.6, 8.615, 7.73], [1.399, 1.881, 13.391], [6.698, 6.921, 12.475], [8.073, 10.266, 9.864], [5.556, 5.339, 5.295], [1.045, 4.351, 5.956], [4.145, 9.79, 9.896], [8.348, 3.036, 8.296], [1.243, 9.675, 5.57], [7.664, 4.688, 10.191], [1.937, 6.257, 10.766], [0.204, 8.68, 6.346], [5.323, 9.254, 12.21], [4.961, 2.443, 12.276], [3.011, 0.222, 12.031], [9.049, 7.802, 9.596], [4.457, 6.346, 7.415], [7.958, 3.208, 12.346], [6.634, 8.335, 11.81], [7.862, 9.688, 6.516], [9.864, 2.401, 6.259], [1.42, 4.735, 10.389], [4.021, 10.445, 8.455], [7.293, 3.114, 5.848], [2.915, 6.08, 5.322], [0.851, 3.295, 9.907], [3.371, 5.82, 8.478], [4.822, 3.277, 6.766], [7.117, 3.914, 8.876], [9.194, 0.95, 12.284], [1.555, 5.878, 6.212], [8.774, 4.128, 11.221], [3.652, 4.265, 8.895], [3.831, 10.454, 5.335], [1.917, 5.953, 7.793], [3.85, 1.557, 8.545], [6.113, 4.17, 6.294], [2.205, 1.63, 12.048], [6.515, 8.172, 10.172], [0.994, 7.42, 10.195], [5.296, 1.248, 11.237], [1.891, 1.73, 6.188], [5.171, 9.845, 7.474], [1.51, 1.995, 10.632], [8.015, 0.734, 7.004], [0.844, 2.901, 6.692], [8.945, 10.184, 11.274], [9.223, 9.119, 5.838], [2.683, 10.059, 7.62], [0.941, 3.118, 8.306], [0.01, 8.496, 9.542], [7.742, 8.729, 9.314], [2.395, 0.167, 6.133], [2.246, 6.222, 12.341], [9.841, 7.583, 15.363], [8.362, 2.306, 6.825], [10.405, 9.716, 10.662], [4.749, 7.971, 5.416], [0.517, 7.113, 5.954], [4.431, 6.442, 5.801], [9.523, 5.239, 12.134], [0.293, 8.938, 7.953], [9.827, 3.226, 10.442], [5.069, 9.499, 5.875], [-0.031, 0.955, 15.648], [9.19, 0.823, 17.288], [1.391, 9.371, 18.907], [3.69, 9.558, 21.144], [4.807, 7.81, 21.433], [6.172, 0.807, 22.906], [10.415, 7.796, 19.23], [3.688, 6.063, 21.145], [4.805, 0.808, 21.431], [7.704, 1.566, 14.5], [2.241, 0.707, 18.934], [7.47, 9.552, 22.534], [3.69, 2.561, 21.143], [0.25, 9.558, 17.221], [8.94, 6.056, 21.145], [6.216, 2.553, 20.947], [8.615, 0.802, 22.956], [2.849, 2.686, 17.594], [4.503, 5.139, 15.828], [2.222, 9.557, 22.538], [1.443, 6.036, 18.925], [3.366, 4.31, 22.957], [7.6, 7.939, 18.688], [5.106, 4.362, 19.442], [8.614, 4.301, 22.955], [4.804, 4.311, 21.431], [8.619, 7.804, 22.962], [7.467, 2.552, 22.532], [6.392, 2.546, 18.647], [2.789, 9.437, 17.183], [7.57, 4.228, 19.09], [2.219, 2.559, 22.533], [1.27, 7.031, 15.183], [0.923, 4.309, 22.907], [8.941, 9.552, 21.144], [9.397, 7.696, 17.234], [5.644, 6.427, 17.025], [10.059, 7.804, 21.436], [10.055, 4.304, 21.432], [0.97, 9.547, 20.954], [7.47, 6.053, 22.534], [3.232, 6.983, 15.778], [3.853, 0.726, 17.469], [3.371, 7.811, 22.964], [1.203, 2.522, 18.856], [0.78, 6.623, 17.126], [7.433, 0.655, 18.717], [4.839, 1.317, 19.135], [6.218, 9.55, 20.95], [6.178, 7.804, 22.907], [4.034, 7.726, 17.573], [10.696, 3.208, 17.082], [6.173, 4.307, 22.905], [2.219, 6.059, 22.537], [2.534, 7.734, 19.064], [0.966, 2.552, 20.949], [8.185, 2.652, 17.314], [1.278, 2.773, 15.181], [6.217, 6.054, 20.949], [2.455, 1.07, 15.812], [0.967, 6.053, 20.951], [10.291, 4.34, 19.241], [5.132, 3.668, 17.254], [3.365, 0.81, 22.956], [8.939, 2.552, 21.141], [5.654, 1.333, 16.502], [0.928, 7.804, 22.912], [0.924, 0.809, 22.906], [10.182, 1.018, 19.036], [6.592, 6.132, 18.822], [5.057, 7.405, 19.308], [10.055, 0.803, 21.432], [3.737, 4.025, 18.386], [8.033, 9.154, 12.144], [3.206, 5.568, 17.697], [4.751, 5.83, 13.984], [2.304, 4.193, 19.505], [8.178, 5.349, 14.591], [9.037, 4.146, 17.945], [3.46, 4.782, 12.986], [1.298, 10.196, 15.782], [8.202, 9.571, 16.933], [5.412, 3.977, 12.19], [3.354, 2.816, 12.1], [6.582, 5.227, 13.366], [5.269, 9.461, 17.632], [1.528, 8.97, 14.628], [0.714, 5.112, 14.549], [2.985, 3.958, 14.895], [6.914, 9.529, 18.244], [6.114, 2.172, 15.056], [9.621, 4.899, 13.882], [5.093, 1.706, 13.716], [8.595, 5.812, 17.498], [9.806, 3.06, 14.069]]}, "run_times": ["melt and quench of 2 cells with the learned potential PET-MAD, 64 runs (167 atoms): 2,068 to 11,118 s each on 4 vCPUs (AMD EPYC, Intel Xeon).", "r²SCAN relaxation, 128 runs (167 atoms): 99 to 1,210 s each on 16 vCPUs (AMD EPYC, Intel Xeon).", "HSE06 single point, 4 runs (167 atoms): 429 to 736 s each on 16 vCPUs (AMD EPYC)."]}